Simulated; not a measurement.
{"formula": "TlPCl3", "space_group": "P-1", "property": "spin–orbit splittings at the band edges", "method": {"name": "r²SCAN with spin–orbit coupling", "program": "dft", "known_error": "In our tests on 11 semiconductors with no atom heavier than tellurium, r²SCAN's split-off energies were typically 5% under the measured ones (in Carrier and Wei, arXiv:cond-mat/0403409), while its gaps are usually too narrow, and its spin splittings have had only one test against measurement (Sakano et al., arXiv:1205.3005)."}, "notes": ["The bands, and so the gap, were made self-consistent with spin–orbit coupling, with no atom moved.", "The crystal has an inversion, which with time reversal keeps every level twofold, so no band's spins are split.", "Coordinates of k are in the reciprocal axes of the conventional cell.", "The remaining notes are on the crystal's structure and ground state.", "Without spin–orbit coupling, the gap in r²SCAN+rVV10 of a halide of Tl or Pb is typically about 10% too narrow."], "values": {"r²SCAN_gap_without_the_coupling_eV": 1.47, "r²SCAN_gap_with_the_coupling_eV": 1.47, "valence_top_at": "zone-boundary point k = (0.5, 0.5, 0.5)", "conduction_bottom_at": "zone-boundary point k = (0.5, 0, 0)", "valence_spin_splitting_meV": 0, "valence_spin_splitting_coefficient_α_eV_Å": 0, "conduction_spin_splitting_meV": 0, "conduction_spin_splitting_coefficient_α_eV_Å": 0}, "structure": {"cell": {"a": 5.09, "b": 5.594, "c": 11.1, "alpha": 85.04, "beta": 87.77, "gamma": 89.38}, "sites": [["Tl", "2i", 0.2401, 0.2315, 0.1246], ["P", "2i", 0.276, 0.5191, 0.4984], ["Cl", "2i", 0.2479, 0.7463, 0.0169], ["Cl", "2i", 0.258, 0.7979, 0.6087], ["Cl", "2i", 0.2793, 0.6941, 0.3277]], "relaxed_in": "r²SCAN+rVV10", "starting_structure": "a calculated one from the Alexandria database"}, "ground_state": {"method": "r²SCAN+rVV10", "program": "dft", "energy_above_hull_meV_per_atom": 83, "magnetic_order": "none"}, "notes_on_the_results": {"notes": ["Without the coupling, neither edge is a threefold level that lies clear of the other bands, so no split-off energy is given."]}, "run_times": {"this_property": ["r²SCAN single point (10 atoms, 32 k-points): 10 s on 4 vCPUs (Intel Xeon).", "r²SCAN single point (10 atoms, 128 k-points): 8 s on 16 vCPUs (Intel Xeon).", "r²SCAN single point with band energies (10 atoms, 32 k-points, bands at 133 k-points): 14 s on 16 vCPUs (Intel Xeon).", "r²SCAN single point with band energies, 2 runs (10 atoms, 32 k-points): 12 s (bands at 15 k-points) and 18 s (bands at 52 k-points) on 4 vCPUs (Intel Xeon).", "r²SCAN+SOC single point with band energies (10 atoms, 32 k-points, with a search for the band edges over many further k-points): 63 s on 16 vCPUs (Intel Xeon).", "Together these used 25 vCPU-minutes."]}}